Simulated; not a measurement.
{"formula": "YSiSe3", "space_group": "P2_1/c", "property": "infrared spectrum", "method": {"name": "r²SCAN, from the harmonic vibrations at Γ and the Born charges", "program": "dft", "known_error": "In our tests of r²SCAN on 200 measured infrared and Raman lines of 41 crystals, half of the frequencies were within 1.6% and nine in ten within 7%, soft ones worst, but no intensity was compared with a measurement."}, "notes": ["By symmetry, the optical modes are 15Ag + 15Bg, seen in Raman spectra alone; and 14Au + 13Bu, seen in infrared spectra alone.", "Only a few kinds of bond are examined in naming a mode's motion, so it may also stretch others.", "The lines are at their harmonic, transverse frequencies, and a negative one is imaginary. Stability away from Γ wasn't calculated. Intensities are areas, averaged over directions and for a mole of the formula as it's written. A relative one has the largest as 100, and is null where symmetry forbids the line. Brackets give the direction of the field that is absorbed. Only the main shares of the kinetic energy are given.", "The remaining notes are on the crystal's structure and ground state.", "The gap in r²SCAN is typically 20 to 30% too narrow, by our tests."], "caution": "Some of these results are doubtful; see the notes after them.", "values": {"infrared_active_lines": 27, "strongest_line_cm-1": 424, "its_intensity_km_per_mol": 211, "total_intensity_km_per_mol": 1463, "highest_polar_longitudinal_frequency_cm-1": 462, "lines": [{"frequency_cm-1": -4, "symmetry": "Au (∥ b)", "relative_intensity": 0, "raman_active": false, "kinetic_energy": "Se 64%, Y 34%", "motion": "stretches Y–Se"}, {"frequency_cm-1": 30, "symmetry": "Bg", "relative_intensity": null, "raman_active": true, "kinetic_energy": "Se 63%, Y 36%", "motion": "stretches Y–Se"}, {"frequency_cm-1": 68, "symmetry": "Ag", "relative_intensity": null, "raman_active": true, "kinetic_energy": "Y 62%, Se 37%", "motion": "stretches Y–Se"}, {"frequency_cm-1": 74, "symmetry": "Bu (⊥ b)", "relative_intensity": 25, "raman_active": false, "kinetic_energy": "Se 67%, Y 22%", "motion": "shifts Si₂Se₆ groups"}, {"frequency_cm-1": 76, "symmetry": "Ag", "relative_intensity": null, "raman_active": true, "kinetic_energy": "Se 57%, Y 43%"}, {"frequency_cm-1": 77, "symmetry": "Bg", "relative_intensity": null, "raman_active": true, "kinetic_energy": "Se 49%, Y 47%"}, {"frequency_cm-1": 78, "symmetry": "Au (∥ b)", "relative_intensity": 1, "raman_active": false, "kinetic_energy": "Se 74%, Y 16%", "motion": "shifts Si₂Se₆ groups"}, {"frequency_cm-1": 85, "symmetry": "Ag", "relative_intensity": null, "raman_active": true, "kinetic_energy": "Se 64%, Y 35%"}, {"frequency_cm-1": 86, "symmetry": "Bu (⊥ b)", "relative_intensity": 4, "raman_active": false, "kinetic_energy": "Se 78%, Y 22%", "motion": "bends Si₂Se₆ groups"}, {"frequency_cm-1": 87, "symmetry": "Bg", "relative_intensity": null, "raman_active": true, "kinetic_energy": "Se 75%, Y 22%", "motion": "turns Si₂Se₆ groups"}, {"frequency_cm-1": 92, "symmetry": "Ag", "relative_intensity": null, "raman_active": true, "kinetic_energy": "Se 89%", "motion": "turns Si₂Se₆ groups"}, {"frequency_cm-1": 93, "symmetry": "Au (∥ b)", "relative_intensity": 0, "raman_active": false, "kinetic_energy": "Se 65%, Y 30%", "motion": "bends Si₂Se₆ groups"}, {"frequency_cm-1": 98, "symmetry": "Bu (⊥ b)", "relative_intensity": 31, "raman_active": false, "kinetic_energy": "Se 79%", "motion": "bends Si₂Se₆ groups"}, {"frequency_cm-1": 103, "symmetry": "Au (∥ b)", "relative_intensity": 1, "raman_active": false, "kinetic_energy": "Se 69%, Y 18%"}, {"frequency_cm-1": 109, "symmetry": "Bg", "relative_intensity": null, "raman_active": true, "kinetic_energy": "Se 88%"}, {"frequency_cm-1": 113, "symmetry": "Bg", "relative_intensity": null, "raman_active": true, "kinetic_energy": "Se 82%, Y 18%", "motion": "turns Si₂Se₆ groups"}, {"frequency_cm-1": 114, "symmetry": "Bu (⊥ b)", "relative_intensity": 65, "raman_active": false, "kinetic_energy": "Se 56%, Y 42%", "motion": "stretches Y–Se"}, {"frequency_cm-1": 115, "symmetry": "Au (∥ b)", "relative_intensity": 24, "raman_active": false, "kinetic_energy": "Se 72%, Y 23%", "motion": "bends Si₂Se₆ groups"}, {"frequency_cm-1": 116, "symmetry": "Bu (⊥ b)", "relative_intensity": 6, "raman_active": false, "kinetic_energy": "Se 66%, Y 27%"}, {"frequency_cm-1": 117, "symmetry": "Ag", "relative_intensity": null, "raman_active": true, "kinetic_energy": "Se 62%, Y 37%"}, {"frequency_cm-1": 119, "symmetry": "Au (∥ b)", "relative_intensity": 1, "raman_active": false, "kinetic_energy": "Se 76%, Y 24%"}, {"frequency_cm-1": 120, "symmetry": "Ag", "relative_intensity": null, "raman_active": true, "kinetic_energy": "Se 55%, Y 41%", "motion": "stretches Y–Se"}, {"frequency_cm-1": 121, "symmetry": "Bu (⊥ b)", "relative_intensity": 29, "raman_active": false, "kinetic_energy": "Se 52%, Y 41%"}, {"frequency_cm-1": 122, "symmetry": "Ag", "relative_intensity": null, "raman_active": true, "kinetic_energy": "Se 77%, Y 18%", "motion": "bends Si₂Se₆ groups"}, {"frequency_cm-1": 127, "symmetry": "Au (∥ b)", "relative_intensity": 18, "raman_active": false, "kinetic_energy": "Se 62%, Y 33%", "motion": "stretches Y–Se"}, {"frequency_cm-1": 134, "symmetry": "Ag", "relative_intensity": null, "raman_active": true, "kinetic_energy": "Se 91%", "motion": "bends Si₂Se₆ groups"}, {"frequency_cm-1": 134, "symmetry": "Bu (⊥ b)", "relative_intensity": 20, "raman_active": false, "kinetic_energy": "Se 82%", "motion": "bends Si₂Se₆ groups"}, {"frequency_cm-1": 135, "symmetry": "Bg", "relative_intensity": null, "raman_active": true, "kinetic_energy": "Se 76%", "motion": "bends Si₂Se₆ groups"}, {"frequency_cm-1": 138, "symmetry": "Au (∥ b)", "relative_intensity": 9, "raman_active": false, "kinetic_energy": "Se 75%, Y 18%", "motion": "bends Si₂Se₆ groups"}, {"frequency_cm-1": 141, "symmetry": "Bg", "relative_intensity": null, "raman_active": true, "kinetic_energy": "Se 72%, Y 22%", "motion": "bends Si₂Se₆ groups"}, {"frequency_cm-1": 146, "symmetry": "Au (∥ b)", "relative_intensity": 11, "raman_active": false, "kinetic_energy": "Se 75%", "motion": "bends Si₂Se₆ groups"}, {"frequency_cm-1": 149, "symmetry": "Bg", "relative_intensity": null, "raman_active": true, "kinetic_energy": "Y 66%, Se 34%", "motion": "stretches Y–Se"}, {"frequency_cm-1": 155, "symmetry": "Ag", "relative_intensity": null, "raman_active": true, "kinetic_energy": "Se 85%", "motion": "bends Si₂Se₆ groups"}, {"frequency_cm-1": 155, "symmetry": "Bu (⊥ b)", "relative_intensity": 28, "raman_active": false, "kinetic_energy": "Se 79%", "motion": "bends Si₂Se₆ groups"}, {"frequency_cm-1": 156, "symmetry": "Au (∥ b)", "relative_intensity": 2, "raman_active": false, "kinetic_energy": "Se 55%, Y 43%", "motion": "stretches Y–Se"}, {"frequency_cm-1": 164, "symmetry": "Ag", "relative_intensity": null, "raman_active": true, "kinetic_energy": "Se 82%, Y 15%", "motion": "bends Si₂Se₆ groups"}, {"frequency_cm-1": 166, "symmetry": "Bg", "relative_intensity": null, "raman_active": true, "kinetic_energy": "Se 97%", "motion": "bends Si₂Se₆ groups"}, {"frequency_cm-1": 173, "symmetry": "Bg", "relative_intensity": null, "raman_active": true, "kinetic_energy": "Se 63%, Y 37%", "motion": "stretches Y–Se"}, {"frequency_cm-1": 174, "symmetry": "Bu (⊥ b)", "relative_intensity": 13, "raman_active": false, "kinetic_energy": "Se 53%, Y 47%", "motion": "stretches Y–Se"}, {"frequency_cm-1": 179, "symmetry": "Ag", "relative_intensity": null, "raman_active": true, "kinetic_energy": "Se 70%, Y 28%", "motion": "bends Si₂Se₆ groups"}, {"frequency_cm-1": 179, "symmetry": "Bg", "relative_intensity": null, "raman_active": true, "kinetic_energy": "Se 73%, Y 26%", "motion": "bends Si₂Se₆ groups"}, {"frequency_cm-1": 185, "symmetry": "Au (∥ b)", "relative_intensity": 76, "raman_active": false, "kinetic_energy": "Se 71%, Y 22%", "motion": "bends Si₂Se₆ groups"}, {"frequency_cm-1": 187, "symmetry": "Bu (⊥ b)", "relative_intensity": 41, "raman_active": false, "kinetic_energy": "Se 74%, Y 16%", "motion": "bends Si₂Se₆ groups"}, {"frequency_cm-1": 217, "symmetry": "Ag", "relative_intensity": null, "raman_active": true, "kinetic_energy": "Se 98%"}, {"frequency_cm-1": 218, "symmetry": "Bg", "relative_intensity": null, "raman_active": true, "kinetic_energy": "Se 96%"}, {"frequency_cm-1": 280, "symmetry": "Bu (⊥ b)", "relative_intensity": 24, "raman_active": false, "kinetic_energy": "Si 55%, Se 45%", "motion": "stretches Si–Se symmetrically"}, {"frequency_cm-1": 287, "symmetry": "Au (∥ b)", "relative_intensity": 29, "raman_active": false, "kinetic_energy": "Si 59%, Se 40%", "motion": "stretches Si–Se symmetrically"}, {"frequency_cm-1": 411, "symmetry": "Ag", "relative_intensity": null, "raman_active": true, "kinetic_energy": "Si 84%, Se 16%", "motion": "stretches Si–Se antisymmetrically"}, {"frequency_cm-1": 420, "symmetry": "Bg", "relative_intensity": null, "raman_active": true, "kinetic_energy": "Si 83%, Se 16%", "motion": "stretches Si–Se antisymmetrically"}, {"frequency_cm-1": 424, "symmetry": "Bu (⊥ b)", "relative_intensity": 100, "raman_active": false, "kinetic_energy": "Si 81%, Se 19%", "motion": "stretches Si–Se antisymmetrically"}, {"frequency_cm-1": 432, "symmetry": "Au (∥ b)", "relative_intensity": 46, "raman_active": false, "kinetic_energy": "Si 81%, Se 18%", "motion": "stretches Si–Se antisymmetrically"}, {"frequency_cm-1": 442, "symmetry": "Ag", "relative_intensity": null, "raman_active": true, "kinetic_energy": "Si 84%, Se 15%", "motion": "stretches Si–Se antisymmetrically"}, {"frequency_cm-1": 447, "symmetry": "Bg", "relative_intensity": null, "raman_active": true, "kinetic_energy": "Si 85%", "motion": "stretches Si–Se antisymmetrically"}, {"frequency_cm-1": 452, "symmetry": "Au (∥ b)", "relative_intensity": 29, "raman_active": false, "kinetic_energy": "Si 82%, Se 18%", "motion": "stretches Si–Se antisymmetrically"}, {"frequency_cm-1": 453, "symmetry": "Bu (⊥ b)", "relative_intensity": 62, "raman_active": false, "kinetic_energy": "Si 82%, Se 17%", "motion": "stretches Si–Se antisymmetrically"}, {"frequency_cm-1": 559, "symmetry": "Bg", "relative_intensity": null, "raman_active": true, "kinetic_energy": "Si 98%"}, {"frequency_cm-1": 559, "symmetry": "Ag", "relative_intensity": null, "raman_active": true, "kinetic_energy": "Si 98%"}]}, "structure": {"cell": {"a": 6.759, "b": 7.465, "c": 11.584, "beta": 122.96}, "sites": [["Y", "4e", 0.2043, 0.1239, 0.2512], ["Si", "4e", 0.1421, 0.6029, 0.0637], ["Se", "4e", 0.0806, 0.1747, 0.9275], ["Se", "4e", 0.2777, 0.6933, 0.9328], ["Se", "4e", 0.4171, 0.0267, 0.7646]], "relaxed_in": "r²SCAN", "starting_structure": "a calculated one from the Alexandria database"}, "ground_state": {"method": "r²SCAN", "program": "dft", "energy_above_hull_meV_per_atom": 28, "magnetic_order": "none"}, "notes_on_the_results": {"notes": ["The Born charges, as means over directions and each element's atoms, are 4.02 for Y, 1.96 for Si and −1.99 for Se. A line's dipole needn't follow from the mean Born charges, since their principal values run from 1.18 to 2.55 for Si and from −2.86 to −0.98 for Se.", "The lowest vibration at Γ, at 4i cm⁻¹, is too near zero to tell whether the crystal would distort."]}, "run_times": {"this_property": ["r²SCAN DFPT Γ-point phonons, permittivity and Born charges with their ground state (20 atoms, 36 k-points, further k-points of its own for the field's response): 90 s on 16 vCPUs (AMD EPYC).", "r²SCAN DFPT Γ-point phonons with their ground state (20 atoms, 120 k-points): 3.3 min on 16 vCPUs (AMD EPYC).", "Together these used 76 vCPU-minutes."]}}